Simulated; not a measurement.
{"property": "XPS core-level shifts at a defect", "host": "β-Si₃N₄", "formula": "Si3N4", "space_group": "P6_3/m", "defect": "Hf on a site of Si next to Hf on a site of Si", "symbol": "Hf_Si–Hf_Si(0)", "charge": 0, "series": ["Core-level shifts of Hf in β-Si₃N₄", "Core-level shifts of the host's atoms around a guest on a site of Si next to Hf on a site of Si in β-Si₃N₄"], "method": "Every value is calculated by DFT, and not measured, in the plane-wave PAW program VASP 6.6.1. The cell has 168 sites, on a lattice from r²SCAN in our DFT code, with one mean-value k-point, a cutoff of 410 eV and the PAW files Hf_sv_GW, N and Si_GW. The start is the lowest state of this charge in an earlier search of many sites, shapes and spins, in r²SCAN and HSE06. Its relaxation is in the meta-GGA r²SCAN, as a closed shell. That state's bonds, charges and core levels are used to choose at most three atoms, within 5.5 Å of the defect. On that structure, r²SCAN, the screened hybrid HSE06 and the GGA PBEsol give each one's binding energy as the difference of two total energies (ΔSCF), without and with a whole core hole. Its electron leaves the cell, the valence electrons relax, and the atoms and the other core electrons are held. The hole has no spin, and there is no spin–orbit coupling. Such an energy holds a constant of the PAW file, so only its shift is given, from a reference in the same supercell. Our own code aligns each cell with the perfect one by its far atoms' core levels, and takes out the potential of a charged defect's images, as Kumagai and Oba's point charges (Phys. Rev. B 89, 195205) in the crystal's calculated static permittivity. Bader charges are from critic2, with the smooth valence density summed in the whole density's basins, so they can differ from all-electron ones. The warm-ups start from neutral atoms' density, which in a charged cell draws a harmless warning from VASP's mixer (BRMIX).", "definitions": "A positive shift is to a higher binding energy. It's that between two peaks of one sample, with one Fermi level, in the limit of few defects. A defect that moves the Fermi level also moves all the peaks together, which isn't counted. A charged defect's own potential is counted, with no screening by free carriers or by a nearby defect of the other sign. The initial-state part is from the Kohn–Sham core level in the ground state, and the screening part is the rest, which is negative where the electrons screen the hole better than at the reference. The final state is the one that an SCF with a closed shell reached, and there are no satellites, widths or intensities. Few atoms lie beside a dilute defect, so a shift doesn't show that its peak could be seen. A small v is a vacancy.", "lab_check": "This method missed its lab check, whose mark was a mean miss of 25%. On 36 shifts of a host's atom with one or two known bonds changed, r²SCAN's mean miss was 0.63 eV, or 56% of the measured shifts' mean size (59% in HSE06 and 52% in PBEsol). Of the 34 that were measured at 0.3 eV or more, it gave 33 the right sign and 1 almost no shift, but it gave the smaller shift of Si–H in silicon the wrong sign. All are lines of O, C, Si, Ge or As, so no metal's line was checked, and none was measured at a lone defect in a bulk crystal. They are of the same bond at a surface, at an interface or in a film, where its strain, screening and charge differ. Our shift was too large in 13 of the 14 where our defect was charged (mostly O–H), and too small in 15 of the 22 where it was neutral. On 6 shifts between two forms of a guest, mostly in heavily doped or implanted samples, r²SCAN's mean miss was 2.55 eV (89%), with every sign right. Most of that miss is from two shifts in SiO₂ between forms of opposite charge, which it made about 2.5 times too large.", "known_error": "In our tests in r²SCAN, a cell about twice as large moved 35 shifts at 16 charged defects by a mean 0.02 eV (1.5% of their mean size) and at most 0.08, and 12 shifts at 6 neutral ones by a mean 0.04 eV (6%) and at most 0.15, at a deep defect in silicon. A cutoff of 600 eV with harder PAW files for the light elements moved 20 shifts by a mean 0.01 eV (0.7%). Like atoms' core levels in the perfect cells differ by up to 0.04 eV, and mostly by under 0.01, so a shift of under 0.1 eV means little. Searching 61 defects again, with three times the random moves, found a lower state at 7 of their 183 stable charges (4%).", "notes": ["In our tests on a few gas molecules, this PAW file for Hf, with its frozen core, made Hf 4f shifts from the HfO₂ molecule's line about 0.3 eV (19%) larger than all-electron ΔSCF's in PySCF."], "lines": [{"line": "Hf 4f", "atom": "Hf1", "which": "the defect's own Hf", "neighbours_in_r²SCAN": "5 N at 1.98 to 2.65 Å", "Bader_charge_in_r²SCAN_e": 2.29, "against": "the line of Hf_Si(0) in the same crystal", "shift_eV": {"r²SCAN": -0.14, "HSE06": -0.15, "PBEsol": -0.14}, "agreement_between_methods": "The three methods agree on the sign. They span 0.01 eV, or 7% of their mean size.", "parts_in_r²SCAN_eV": {"initial_state": -0.1, "screening": -0.04}, "alignment_and_images_included_in_r²SCAN_eV": 0.07, "reference_sites_in_r²SCAN": [{"neighbours": "5 N at 1.98 to 2.85 Å", "Bader_charge_e": 2.3}]}, {"line": "Hf 4f", "atom": "Hf2", "which": "the defect's own Hf", "neighbours_in_r²SCAN": "5 N at 1.98 to 2.87 Å", "Bader_charge_in_r²SCAN_e": 2.3, "against": "the line of Hf_Si(0) in the same crystal", "shift_eV": {"r²SCAN": -0.04, "HSE06": -0.04, "PBEsol": -0.03}, "agreement_between_methods": "The three methods agree that it's within 0.1 eV of zero. They span 0.01 eV.", "parts_in_r²SCAN_eV": {"initial_state": -0.01, "screening": -0.03}, "alignment_and_images_included_in_r²SCAN_eV": 0.07, "reference_sites_in_r²SCAN": [{"neighbours": "5 N at 1.98 to 2.85 Å", "Bader_charge_e": 2.3}]}, {"line": "N 1s", "atom": "N3", "which": "the N whose bonds the defect changes most, or one of several such, which is on or near a site of its own, 2.0 Å from the nearest part of the defect", "neighbours_in_r²SCAN": "1 Si at 1.67 Å and 2 Hf at 1.98 Å", "Bader_charge_in_r²SCAN_e": -1.89, "against": "the line of N on the same kind of site in the perfect crystal", "shift_eV": {"r²SCAN": -1.24, "HSE06": -1.22, "PBEsol": -1.16}, "shift_from_the_mean_line_of_all_its_sites_eV": {"r²SCAN": -1.14, "HSE06": -1.11, "PBEsol": -1.06}, "agreement_between_methods": "The three methods agree on the sign. They span 0.08 eV, or 7% of their mean size.", "parts_in_r²SCAN_eV": {"initial_state": -0.78, "screening": -0.46}, "alignment_and_images_included_in_r²SCAN_eV": 0.14, "reference_sites_in_r²SCAN": [{"is_this_atom's": true, "share": 0.75, "neighbours": "3 Si at 1.73 to 1.74 Å", "Bader_charge_e": -2.31, "shift_from_the_mean_eV": 0.1}, {"share": 0.25, "neighbours": "3 Si at 1.73 Å", "Bader_charge_e": -2.31, "shift_from_the_mean_eV": -0.3}]}], "structure_in_r²SCAN": {"shape": "One Hf lies 0.33 Å from a 4-fold site of Si, with 5 N at 1.98 to 2.65 Å. One Hf lies on a 4-fold site of Si, with 5 N at 1.98 to 2.87 Å. Those two atoms are 3.27 Å apart.", "largest_force_eV_per_Å": 0.02, "triplet_above_the_closed_shell_at_this_structure_and_k_point_eV": 4.0, "nearest_and_most_shifted_atoms": {"columns": "atom, x, y and z (Å from the defect's middle), Bader charge (e), and initial-state shift (eV; Hf 4f, N 1s and Si 2p) from its own site in the perfect crystal, or for one of the defect's own atoms from its reference", "rows": ["Hf1 1.148 0.883 0.762 +2.29 -0.10", "Hf2 -1.148 -0.882 -0.762 +2.30 -0.01", "N3 -0.407 -0.317 0.983 -1.89 -0.78", "N4 0.951 1.813 2.503 -2.12 -0.84", "N5 2.522 -0.548 0.687 -2.12 -0.56", "N6 -1.555 -2.827 -0.734 -2.12 -0.54", "N7 -2.987 -0.106 -0.745 -2.12 -0.32", "N8 -0.329 -0.309 -2.494 -2.14 -0.76", "N9 0.864 1.736 -1.035 -2.14 -0.55", "N10 3.557 1.976 0.707 -2.31 +0.77", "N11 1.198 -2.540 -0.737 -2.31 +0.50", "Si12 4.000 0.254 0.695 +3.08 +0.01", "Si13 -0.119 -3.711 -0.737 +3.09 -0.05", "Si14 0.899 0.697 3.757 +3.09 -0.25", "Si15 -1.282 -0.842 -3.771 +3.09 -0.22", "Si16 0.705 3.461 2.263 +3.08 -0.09"]}, "references": {"Hf_Si(0)": "One Hf lies on a 4-fold site of Si, with 5 N at 1.98 to 2.85 Å."}, "primitive_cell_Å": ["0.0000 0.0000 -2.9061", "3.8027 -6.5865 0.0000", "-7.6055 0.0000 0.0000"], "supercell_matrix": [[0, 2, 1], [0, 1, -1], [-4, -1, 0]], "nearest_image_Å": 13.2}, "run_times": ["r²SCAN relaxation in VASP, with core levels and a triplet's single point, 2 runs (168 atoms): 580 to 723 s each on 16 vCPUs (AMD EPYC).", "r²SCAN relaxation of the perfect cell in VASP, with core levels and Bader charges (168 atoms): 447 s on 16 vCPUs (AMD EPYC).", "r²SCAN single point in VASP, and its Bader charges in critic2, 3 runs (168 atoms): 202 to 265 s each on 16 vCPUs (AMD EPYC).", "r²SCAN single points without a core hole and with each, in VASP, from a semilocal warm-up, 3 runs (168 atoms): 496 to 868 s each on 16 vCPUs (AMD EPYC, Intel Xeon).", "HSE06 single point without a core hole, in VASP, from a semilocal warm-up, 3 runs (168 atoms): 684 to 1,294 s each on 16 vCPUs (AMD EPYC, Intel Xeon).", "HSE06 single point with a core hole, in VASP, from a semilocal warm-up, 6 runs (168 atoms): 746 to 1,423 s each on 16 vCPUs (AMD EPYC, Intel Xeon).", "PBEsol single points without a core hole and with each, in VASP, from a semilocal warm-up, 3 runs (168 atoms): 309 to 605 s each on 16 vCPUs (AMD EPYC, Intel Xeon).", "PBEsol single point without a core hole, in VASP, from a semilocal warm-up (168 atoms): 168 s on 16 vCPUs (AMD EPYC)."]}